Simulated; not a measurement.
{"formula": "FrZnNiF6", "space_group": "Imma", "property": "magnetic ordering temperature, exchange couplings and magnons", "method": {"name": "r²SCAN+U (U = 2.4 eV on Ni) fit to collinear orders' energies, with a classical Monte Carlo", "program": "The DFT code and UppASD 6.0.2", "known_error": "On oxides and fluorides with a U it was mostly too low, and came within a quarter of the measured ordering temperature for 7 of 9 in our first test but only 1 of 11 in a second, where it gave 0.1 to 2 times the measured one, and it was far too high for a ferromagnetic iodide."}, "notes": ["The couplings are from the energies of collinear orders, with the relaxed crystal held. 14 runs were made, in cells of up to 36 atoms. The k-meshes have 24 to 45 points.", "The magnons are from linear spin-wave theory without anisotropy.", "The Curie–Weiss temperature is much rougher than an ordering temperature, and can have the wrong sign where couplings compete.", "A coupling's neighbours are the number of such pairs that an atom of its first site has, on average.", "With the same couplings, quantum spins S would have mean-field and Curie–Weiss temperatures (S + 1)/S times as large as these classical ones.", "With a U the couplings and magnons may still be too strong. Classical spins order too low, which can hide that in the temperature.", "The values leave out spin–orbit coupling.", "The remaining notes are on the crystal's structure and ground state.", "Nearly all the compounds of Fr from which the hull is built are copies of like elements' compounds, so a missing competing phase is likelier than usual.", "In our tests on five chlorides and bromides, the gap in r²SCAN with a U was up to 1.5 eV too narrow. We have tested no fluoride, whose gap may be several eV too narrow.", "r²SCAN+U can choose the wrong magnetic order, or give one to a crystal that really has none."], "values": {"neel_temperature_K": 49, "mean_field_temperature_K": 156, "curie_weiss_temperature_K": -136, "model_keeps_the_order": true, "magnon_bandwidth_meV": 85, "fastest_magnon_speed_km_per_s": 43, "slowest_magnon_speed_km_per_s": 10.0, "mean_spins_with_what_they_induce_μB": {"Ni": 1.0}, "chief_couplings": [{"pair": "Ni–Ni", "distance_Å": 3.74, "neighbours": 2, "spins": "opposed", "J_meV": -19.0}, {"pair": "Ni–Ni", "distance_Å": 6.2, "neighbours": 4, "spins": "parallel", "J_meV": 0.6}, {"pair": "Ni–Ni", "distance_Å": 7.24, "neighbours": 4, "spins": "opposed", "J_meV": 0.06}]}, "structure": {"cell": {"a": 7.151, "b": 7.479, "c": 10.137}, "sites": [["Fr", "4e", 0, 0.25, 0.6287], ["Zn", "4c", 0.25, 0.25, 0.25], ["Ni", "4a", 0, 0, 0], ["F", "4e", 0, 0.25, 0.3252], ["F", "4e", 0, 0.25, 0.9358], ["F", "16j", 0.1821, 0.0505, 0.1207]], "relaxed_in": "r²SCAN+U (U = 2.4 eV on Ni)", "starting_structure": "a guess, made by putting other elements into another crystal's structure, with its cell estimated from like compounds, by learned potentials and a fit to DFT's volumes"}, "ground_state": {"method": "r²SCAN+U", "program": "dft", "energy_above_hull_meV_per_atom": 1, "magnetic_order": "antiferromagnetic"}, "notes_on_the_results": {"notes": ["They are fitted to E = −Σ J e·e over pairs of unit vectors, so a positive J favours parallel spins. There are 6 couplings, out to 7.5 Å, which take in those of longer bonds. Of the couplings, 3 are too small to tell from none, and taken as none. The fit misses the energies by 0.05 meV per spin, where those energies span 40 meV per spin.", "All of one atom's couplings add up to: Ni +40.2 meV. In such a sum each counts as positive where it favours this order. In the model, parallel spins lie 38 meV per spin above this order, with the structure held.", "In the model this order is stable against every small turn, so no spiral, canting or other order lies lower."]}, "run_times": {"this_property": ["r²SCAN+U single point, 12 runs (36 atoms, 24 k-points, spin-polarised): 46 s to 2.7 min each on 16 vCPUs (Intel Xeon), summing to 17 min.", "r²SCAN+U single point, 2 runs (18 atoms, 45 k-points, spin-polarised): 78 to 90 s each on 4 vCPUs (Intel Xeon).", "UppASD, classical Heisenberg Monte Carlo temperature scan with the model's ground state and spin waves (4 spins and 20 couplings per cell, supercells of some thousands of spins): 22 s on 16 vCPUs (AMD EPYC).", "Together these used 4.8 vCPU-hours."]}}